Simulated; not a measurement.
{"formula": "Mg2Ge", "space_group": "Fm-3m", "property": "relaxed structure and ground state", "method": {"name": "r²SCAN0", "program": "dft", "in_general": "The crystal is relaxed with density functional theory in a plane-wave PAW code, using r²SCAN0, a hybrid of r²SCAN with a quarter of exact exchange, with spin. DFT starts from a learned potential's guess (PET-MAD or PET-OMat) where that lies near the starting structure, and from the starting structure too where the guess goes far. A few collinear magnetic orders are tried wherever a moment survives, and the relaxation keeps the starting symmetry unless such an order lowers it. All this is at 0 K, for perfectly ordered crystals, without zero-point energy, spin–orbit coupling, a Hubbard U or long-range dispersion forces. Here r²SCAN relaxes each crystal first and searches its magnetic orders. r²SCAN0 then relaxes it again on a coarser k-mesh, and its energy is corrected to the usual mesh by the change that r²SCAN shows between the two. In HSE06, where we tested it, that leaves an error of about 2 meV per atom in an insulator, and up to 20 in a metal. Where both functionals give a crystal no moments and a gap of over 0.15 eV, and r²SCAN shows that the coarser mesh displaces its structure, that is corrected in the same way.", "caveats": ["r²SCAN0 is meant for wide gaps. In our tests, those that it put under 5 eV were 0.8 eV too wide on average."]}, "values": {"volume_Å3_per_atom": 21.33, "density_g_per_cm3": 3.15, "formation_energy_eV_per_atom": -0.378, "band_gap_eV": 1.28, "least_direct_gap_eV": 2.68, "magnetic_order": "none"}, "structure": {"cell": {"a": 6.35}, "sites": [["Mg", "8c", 0.25, 0.25, 0.25], ["Ge", "4a", 0, 0, 0]], "relaxed_in": "r²SCAN0", "starting_structure": "a measured one from the Crystallography Open Database", "before_relaxation": {"space_group": "Fm-3m", "cell": {"a": 6.378}, "sites": [["Mg", "8c", 0.25, 0.25, 0.25], ["Ge", "4a", 0, 0, 0]]}}, "measured": ["Measured at an unlisted temperature: a = 6.378 Å (Wyckoff, Crystal Structures, volume 1, 1963; COD 9009014). That cell is probably in the old kX units, and so may be 0.2% too short. The relaxed volume is 1.3% smaller."], "notes_on_the_results": {"notes": ["Relaxed Mg₂Ge: space group Fm-3m, 3 atoms in the primitive cell, 21.33 Å³ per atom, 3.15 g/cm³", "Neighbours: Mg has 4 Ge at 2.75 Å and 6 Mg at 3.17 Å. Ge has 8 Mg at 2.75 Å [cube].", "Formation energy: −0.378 eV per atom, from hcp Mg (space group P6_3/mmc) and Ge (space group Fd-3m).", "Magnetism: no moments.", "r²SCAN had relaxed the crystal to 21.51 Å³ per atom.", "Band gap (r²SCAN0): 1.28 eV, indirect, from Γ to X. The least direct gap is 2.68 eV, at Γ. On this structure r²SCAN's gap is 0.43 eV, and its least direct gap is 1.72 eV. r²SCAN0 is meant for wide gaps. In our tests, those that it put under 5 eV were 0.8 eV too wide on average."]}, "run_times": {"this_calculation": ["The learned potential PET-MAD, first guess at the structure, which DFT may not use (3 atoms): 15 s on 4 vCPUs (AMD EPYC).", "r²SCAN single point, 4 runs (3 atoms): from 1 s (864 k-points) to 5 s (8×8×8 k-mesh) on 4 vCPUs (Intel Xeon), summing to 9 s.", "r²SCAN relaxation (3 atoms, 7×7×7 k-mesh, 2 steps): 7 s on 4 vCPUs (Intel Xeon).", "r²SCAN0 relaxation (3 atoms, 5×5×5 k-mesh, 4 steps): 16 s on 16 vCPUs (Intel Xeon).", "r²SCAN single point with band energies, 3 runs (3 atoms, 7×7×7 k-mesh): from 1 s (bands at 12 k-points) to 2 s (bands at 72 k-points) on 4 vCPUs (Intel Xeon), summing to 4 s.", "r²SCAN0 single point (3 atoms, 6×6×6 k-mesh): 4 s on 16 vCPUs (Intel Xeon).", "r²SCAN0 single point with band energies (3 atoms, 6×6×6 k-mesh, bands at 1 k-point): 7 s on 16 vCPUs (Intel Xeon).", "Together these used 9.5 vCPU-minutes."]}}